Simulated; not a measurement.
{"formula": "C12H10CoN4O6V2", "space_group": "P-1", "property": "magnetic ground state among collinear orders", "method": {"name": "r²SCAN+rVV10", "program": "dft", "known_error": "On insulators without a U in our tests, it told rightly whether a magnet has a net moment or is an antiferromagnet in 124 of 135, missed measured ordered moments by 0.4 μB on average, and gave an order to 9 of 22 that really have none. Its competing phases and elements may have used any of our builds. Put on one zero, their energies agreed within 0.13 meV per atom in nine of ten, but about one magnetic run in fifty ended in another state."}, "notes": ["The moments are spins alone, and a site's is that within a sphere whose radius is about 0.4 of its atom's shortest bond.", "A label such as O1 counts that element's sites, in the structure's order.", "Without a U, the gap in r²SCAN+rVV10 of a compound with moments on an open d shell can be several times too narrow."], "caution": "Some of these results are doubtful; see the notes after them.", "values": {"magnetic_order": "antiferromagnetic", "kind_of_order_is_decided_in_this_method": true, "net_moment_μB_per_formula_unit": 0.0, "site_moments_μB": {"Co": [2.46, -2.46], "O1": [0.03, -0.03], "O2": [0.05, -0.05], "O3": [0.03, -0.03]}, "list_of_orders": [{"order": "spins opposed in all of the Co–Co pairs at 3.95 Å, all at 5.97 Å, none at 6.58 Å and all at 9.36 Å", "energy_meV_per_magnetic_atom": -5.9}, {"order": "spins opposed in all of the Co–Co pairs at 3.95 Å, all at 5.97 Å, none at 6.58 Å and none at 9.36 Å", "energy_meV_per_magnetic_atom": -5.9}, {"order": "spins opposed in all of the Co–Co pairs at 3.95 Å, all at 5.97 Å, all at 6.58 Å and none at 9.36 Å", "energy_meV_per_magnetic_atom": -5.8}, {"order": "the ground state's order (spins opposed in all of the Co–Co pairs at 3.95 Å, all at 5.97 Å, all at 6.58 Å and all at 9.36 Å)", "energy_meV_per_magnetic_atom": -5.8}, {"order": "parallel spins", "energy_meV_per_magnetic_atom": 0}]}, "structure": {"cell": {"a": 7.789, "b": 8.604, "c": 11.494, "alpha": 105.84, "beta": 95.76, "gamma": 101.51}, "sites": [["Co", "2i", 0.117, 0.3316, 0.4095], ["V", "2i", 0.2625, 0.7612, 0.472], ["V", "2i", 0.3471, 0.0278, 0.3123], ["C", "2i", 0.0472, 0.5475, 0.7964], ["C", "2i", 0.1517, 0.3419, 0.9486], ["C", "2i", 0.1854, 0.7951, 0.804], ["C", "2i", 0.2115, 0.2575, 0.0256], ["C", "2i", 0.2235, 0.5123, 0.9764], ["C", "2i", 0.2338, 0.2102, 0.6186], ["C", "2i", 0.2662, 0.7616, 0.9016], ["C", "2i", 0.3424, 0.3386, 0.1275], ["C", "2i", 0.3474, 0.597, 0.0818], ["C", "2i", 0.3525, 0.2441, 0.7224], ["C", "2i", 0.3947, 0.4586, 0.6496], ["C", "2i", 0.409, 0.5092, 0.1556], ["O", "2i", 0.0943, 0.7959, 0.5446], ["O", "2i", 0.2017, 0.147, 0.3152], ["O", "2i", 0.246, 0.5578, 0.4248], ["O", "2i", 0.2545, 0.8361, 0.3418], ["O", "2i", 0.4112, 0.9907, 0.1797], ["O", "2i", 0.4658, 0.8583, 0.5717], ["N", "2i", 0.0494, 0.6613, 0.7392], ["N", "2i", 0.1778, 0.6025, 0.8962], ["N", "2i", 0.2615, 0.3448, 0.5738], ["N", "2i", 0.4545, 0.4032, 0.7426], ["H", "2i", 0.0459, 0.5719, 0.2295], ["H", "2i", 0.0542, 0.2746, 0.8672], ["H", "2i", 0.1584, 0.1247, 0.0047], ["H", "2i", 0.1304, 0.0997, 0.5741], ["H", "2i", 0.2166, 0.9044, 0.7746], ["H", "2i", 0.3753, 0.8359, 0.9725], ["H", "2i", 0.3725, 0.1716, 0.783], ["H", "2i", 0.3908, 0.267, 0.1817], ["H", "2i", 0.3941, 0.7304, 0.1062], ["H", "2i", 0.4521, 0.5776, 0.6389]], "relaxed_in": "r²SCAN+rVV10", "starting_structure": "a measured one from the Crystallography Open Database"}, "ground_state": {"method": "r²SCAN+rVV10", "program": "dft", "energy_above_hull_meV_per_atom": 183}, "notes_on_the_results": {"notes": ["By their coarse meshes of k-points, the list's energies can be several meV off.", "Its volume ends 5% smaller than in the measured structure from which it began.", "Spins are opposed in all of the Co–Co pairs at 3.95 Å. The spins form alternating (1 0 −1) layers, 2.8 to 3.9 Å apart.", "This is the lowest state found from 17 collinear starts. The list's distances and energies, per Co, are from rougher runs with fewer k-points, on the structure relaxed from parallel spins. With the full k-points, and relaxed only where that promised a gain, this state lies 5.7 meV per Co below parallel spins. Relaxing this order promised next to no gain, so its structure is the one to which the parallel start relaxed. The order that is lowest in the list has no final run to set against this one, so the pattern of the opposed spins is in doubt. The list leaves out further states, from −5.5 up."]}}